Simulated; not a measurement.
{"formula": "Ca3HfSi2O9", "space_group": "P2_1/c", "property": "elastic stiffness", "method": {"name": "r²SCAN, from the stresses under strains of about 1% with the atoms relaxed, at 0 K", "program": "dft", "known_error": "In our tests of r²SCAN on semiconductors and insulators without moments, the bulk modulus was typically 6% from the measured one (167 crystals), and the shear modulus 4%, mostly too high (57)."}, "notes": ["The constants are the independent ones, in Voigt's notation, with x along a and y in the plane of a and b.", "The first three moduli are a polycrystal's, as Hill's means of Reuss's and Voigt's bounds, and they give the sound speeds and the Debye temperature. The hydrostatic bulk modulus is a single crystal's, in the limit of zero pressure. The minimum conductivity is Cahill's estimate of what vibrations alone would carry in the same solid fully disordered, at high temperature, and isn't the crystal's.", "An elastically stable crystal can still have unstable vibrations.", "The values leave out spin–orbit coupling.", "The remaining notes are on the crystal's structure and ground state.", "The gap in r²SCAN is typically 20 to 30% too narrow, by our tests."], "structure": {"cell": {"a": 7.362, "b": 10.143, "c": 10.417, "beta": 91.27}, "sites": [["Ca", "4e", 0.1184, 0.1695, 0.0868], ["Ca", "4e", 0.3641, 0.0789, 0.3885], ["Ca", "4e", 0.3728, 0.6954, 0.4007], ["Hf", "4e", 0.1216, 0.562, 0.1156], ["Si", "4e", 0.1681, 0.6233, 0.6828], ["Si", "4e", 0.4011, 0.1366, 0.8077], ["O", "4e", 0.0853, 0.0035, 0.2549], ["O", "4e", 0.0929, 0.112, 0.5113], ["O", "4e", 0.1054, 0.7346, 0.2393], ["O", "4e", 0.1441, 0.6131, 0.5302], ["O", "4e", 0.3034, 0.0016, 0.7619], ["O", "4e", 0.3402, 0.6088, 0.0161], ["O", "4e", 0.3558, 0.2328, 0.2235], ["O", "4e", 0.3794, 0.1691, 0.9574], ["O", "4e", 0.384, 0.607, 0.728]], "relaxed_in": "r²SCAN", "starting_structure": "a calculated one from the Materials Project"}, "values": {"bulk_modulus_GPa": 115, "shear_modulus_GPa": 59.5, "young_modulus_GPa": 152, "poisson_ratio": 0.28, "elastically_stable": true, "elastic_constants_GPa": {"C11": 212, "C12": 81.7, "C13": 70.6, "C22": 173, "C23": 77.0, "C33": 198, "C44": 62.4, "C55": 61.5, "C66": 60.8, "C15": 18.7, "C25": -8.6, "C35": 3.2, "C46": -0.4}, "density_g_per_cm3": 4.26, "hydrostatic_bulk_modulus_GPa": 115, "bulk_modulus_bounds_GPa": [115, 116], "shear_modulus_bounds_GPa": [58.5, 60.5], "universal_anisotropy_index": 0.18, "bulk_over_shear_modulus": 1.94, "young_moduli_along_x_y_z_GPa": [159, 124, 156], "linear_compressibilities_along_x_y_z_per_TPa": [2.53, 3.28, 2.89], "longitudinal_sound_speed_km_per_s": 6.76, "transverse_sound_speed_km_per_s": 3.74, "mean_sound_speed_km_per_s": 4.16, "debye_temperature_K": 528, "minimum_lattice_thermal_conductivity_W_per_m_K": 1.4}, "ground_state": {"method": "r²SCAN", "program": "dft", "energy_above_hull_meV_per_atom": 0, "magnetic_order": "none"}, "run_times": {"this_property": ["r²SCAN relaxation in a fixed cell for the elastic constants, 5 runs (60 atoms, 24 k-points): from 1.8 min (4 steps) to 5.4 min (5 steps) on 4 vCPUs, summing to 15 min.", "r²SCAN relaxation in a fixed cell for the elastic constants, 3 runs (60 atoms, 24 k-points): from 64 s (5 steps) to 88 s (6 steps) on 16 vCPUs (AMD EPYC), summing to 3.8 min.", "r²SCAN relaxation in a fixed cell for the elastic constants (60 atoms, 24 k-points, 6 steps): 5 s on one H100 GPU.", "Together these used 2.0 vCPU-hours and 5 s of an H100."]}}